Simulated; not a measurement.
{"formula": "Na3LiPb3O8", "space_group": "R-3m", "property": "relaxed structure and formation energy", "method": {"name": "r²SCAN", "program": "dft", "known_error": "On oxides and halides in our tests, it missed measured formation enthalpies by 0.07 eV per atom and volumes by 1% on average. Its competing phases and elements may have used any of our builds. Put on one zero, their energies agreed within 0.13 meV per atom in nine of ten, but about one magnetic run in fifty ended in another state."}, "notes": ["A learned potential took the relaxation's first steps, and DFT finished it. No distortion of lower symmetry was looked for, except any that an order of spins or orbitals brings, so the crystal may be unstable against one.", "The values with spin–orbit coupling rest on a further run, with no atom moved. All the others leave it out. In our tests on four compounds of Pb, formation energies lay 0.12 eV per atom below measured enthalpies on average without the coupling, and 0.03 below with it.", "The hull is built from a list of measured and predicted phases of these elements, in the same method. Most of those were relaxed by a learned potential and then loosely by DFT, which in a few left the potential's cell as it was.", "Without spin–orbit coupling, which lowers free atoms of Tl, Pb, Bi and Po, the cohesive energy is too high.", "A label such as O1 counts that element's sites, in the structure's order.", "The formation energy is relative to bcc Na, bcc Li, fcc Pb and O₂ molecules.", "Our list of phases has no other structure of this formula, so none was compared.", "The gap in r²SCAN is typically 20 to 30% too narrow, by our tests."], "values": {"formation_energy_eV_per_atom": -1.347, "energy_above_hull_meV_per_atom": 60, "cohesive_energy_eV_per_atom": 3.75, "band_gap_eV": 1.25, "gap_is_direct": true, "least_direct_gap_eV": 1.25, "density_g_per_cm3": 6.8, "volume_Å3_per_atom": 13.44, "magnetic_order": "none", "formation_energy_with_spin_orbit_eV_per_atom": -1.299, "band_gap_with_spin_orbit_eV": 1.27, "least_direct_gap_with_spin_orbit_eV": 1.27, "dimensions_of_bonding": 3, "is_polar": false, "nearest_neighbours_Å": {"Pb–O": 2.17, "Li–O": 2.2, "Na–O": 2.38}, "neighbours": {"Na": "6 O (2 at 2.38 and 4 at 2.51 Å) [NaO₆ octahedron, angles 82 to 98°]", "Li": "6 O at 2.20 Å [LiO₆ octahedron, angles 83 to 97°]", "Pb": "6 O (4 at 2.17 and 2 at 2.28 Å) [PbO₆ octahedron, angles 84 to 96°]", "O1": "3 Pb at 2.28 Å and 3 Na at 2.38 Å", "O2": "2 Pb at 2.17 Å, 1 Li at 2.20 Å and 2 Na at 2.51 Å"}, "shortest_distances_of_other_pairs_Å": {"Na–Na": 3.26, "Li–Pb": 3.26, "Pb–Pb": 3.26, "Na–Li": 3.33, "Na–Pb": 3.33}, "lowest_mixture_of_other_formulas": [{"formula": "Na3LiPb2O6", "space_group": "C2/m", "share_of_atoms": 0.8, "formation_energy_eV_per_atom": -1.518, "structure_is_from": "OQMD"}, {"formula": "PbO2", "space_group": "P4_2/mnm", "share_of_atoms": 0.2, "formation_energy_eV_per_atom": -0.964, "structure_is_from": "the Materials Project"}], "energy_above_that_mixture_meV_per_atom": 60}, "structure": {"cell": {"a": 6.51, "c": 16.479}, "sites": [["Na", "9d", 0.5, 0, 0.5], ["Li", "3a", 0, 0, 0], ["Pb", "9e", 0.5, 0, 0], ["O", "6c", 0, 0, 0.2549], ["O", "18h", 0.1646, 0.8354, 0.5997]], "relaxed_in": "r²SCAN", "before_relaxation": {"source": "a calculated one from the Alexandria database", "space_group": "R-3m", "cell": {"a": 6.601, "c": 16.832}, "sites": [["Na", "9d", 0.5, 0, 0.5], ["Li", "3a", 0, 0, 0], ["Pb", "9e", 0.5, 0, 0], ["O", "6c", 0, 0, 0.255], ["O", "18h", 0.1648, 0.8352, 0.6001]]}}, "notes_on_the_results": {"notes": ["Through its 6 O, Na shares edges with 4 Na, 2 Li and 4 Pb, and corners with 6 Pb. Through its 6 O, Li shares edges with 6 Na and 6 Pb. Through its 6 O, Pb shares edges with 4 Na, 2 Li and 4 Pb, and corners with 6 Na.", "No moments survive from a start with parallel spins.", "The band gap is direct, at Γ."]}, "run_times": {"relaxation_and_ground_state": ["The learned potential PET-MAD, first guess at the structure, which DFT may not use (15 atoms): 10 s on 4 vCPUs (AMD EPYC).", "r²SCAN single point, 3 runs (15 atoms): from 5 s (3×3×3 k-mesh) to 14 s (6×6×6 k-mesh) on 4 vCPUs (Intel Xeon), summing to 30 s.", "r²SCAN relaxation (15 atoms, 4×4×4 k-mesh, 6 steps): 15 s on 4 vCPUs (Intel Xeon).", "r²SCAN single point with band energies, 2 runs (15 atoms, 4×4×4 k-mesh): 6 s (bands at 3 k-points) and 16 s (bands at 50 k-points) on 4 vCPUs (Intel Xeon).", "r²SCAN+SOC single point with band energies (15 atoms, 3×3×3 k-mesh, bands at 9 k-points): 12 s on 16 vCPUs (Intel Xeon).", "Together these used 8.3 vCPU-minutes."]}}